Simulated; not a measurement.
{"formula": "Ti2ZnN", "space_group": "Cmcm", "property": "relaxed structure and formation energy", "method": {"name": "r²SCAN", "program": "dft", "known_error": "On compounds other than oxides and halides in our tests, it missed measured formation enthalpies by 0.06 eV per atom and volumes by 1.6% on average. Its competing phases and elements may have used one too. Put on one zero, their energies agreed within 0.13 meV per atom in nine of ten, but about one magnetic run in fifty ended in another state."}, "notes": ["A learned potential took the relaxation's first steps, and DFT finished it. No distortion of lower symmetry was looked for, except any that an order of spins or orbitals brings, so the crystal may be unstable against one.", "The hull is built from a list of measured and predicted phases of these elements, in the same method. Most of those were relaxed by a learned potential and then loosely by DFT, which in a few left the potential's cell as it was.", "In our tests the cohesive energies of 22 transition metals missed by 0.4 eV per atom on average, and a compound carries its elements' errors in proportion.", "The states at the Fermi level are averaged over about 0.1 eV.", "A label such as Ti1 counts that element's sites, in the structure's order.", "The formation energy is relative to ω-Ti (lower in r²SCAN than its usual form), hcp Zn and N₂ molecules.", "Our list of phases has no other structure of this formula, so none was compared.", "The relaxed crystal is itself among the listed phases, one from the Materials Project."], "values": {"formation_energy_eV_per_atom": -1.177, "energy_above_hull_meV_per_atom": 0, "cohesive_energy_eV_per_atom": 5.08, "band_gap_eV": 0.0, "states_at_fermi_level_per_eV_per_atom": 0.52, "unenhanced_sommerfeld_coefficient_mJ_per_K2_per_mol_of_atoms": 1.23, "density_g_per_cm3": 5.78, "volume_Å3_per_atom": 12.58, "magnetic_order": "none", "dimensions_of_bonding": 3, "is_polar": false, "nearest_neighbours_Å": {"Ti–N": 2.06, "Zn–Zn": 2.45}, "neighbours": {"Ti1": "2 N at 2.06 Å (93° apart), 6 Zn (4 at 2.81 and 2 at 2.89 Å) and 7 Ti (1 at 2.87, 2 at 2.99 and 4 at 3.02 Å)", "Ti2": "4 N at 2.08 Å, 1 Zn at 2.77 Å and 11 Ti at 2.85 to 3.02 Å", "Zn": "4 Zn (2 at 2.45 and 2 at 2.99 Å, the nearest two 116° apart) and 7 Ti (1 at 2.77, 4 at 2.81 and 2 at 2.89 Å)", "N": "6 Ti (2 at 2.06 and 4 at 2.08 Å) [NTi₆ octahedron, angles 86 to 94°]"}, "lowest_mixture_of_other_formulas": [{"formula": "Ti3Zn3N", "space_group": "Fd-3m", "share_of_atoms": 0.583, "formation_energy_eV_per_atom": -0.807, "structure_is_from": "the Materials Project"}, {"formula": "Ti6N5", "space_group": "C2/m", "share_of_atoms": 0.229, "formation_energy_eV_per_atom": -1.854, "structure_is_from": "Alexandria"}, {"formula": "Ti2N", "space_group": "P4_2/mnm", "share_of_atoms": 0.188, "formation_energy_eV_per_atom": -1.458, "structure_is_from": "the Materials Project"}], "energy_above_that_mixture_meV_per_atom": -8}, "structure": {"cell": {"a": 2.992, "b": 16.233, "c": 4.145}, "sites": [["Ti", "4c", 0, 0.1121, 0.25], ["Ti", "4c", 0, 0.2888, 0.25], ["Zn", "4c", 0, 0.4597, 0.25], ["N", "4c", 0, 0.6997, 0.25]], "relaxed_in": "r²SCAN", "before_relaxation": {"source": "a calculated one from the Materials Project", "space_group": "Cmcm", "cell": {"a": 3.001, "b": 16.228, "c": 4.151}, "sites": [["Ti", "4c", 0, 0.1116, 0.25], ["Ti", "4c", 0, 0.2888, 0.25], ["Zn", "4c", 0, 0.4596, 0.25], ["N", "4c", 0, 0.6995, 0.25]]}}, "notes_on_the_results": {"notes": ["No lower state came from starting with parallel or opposed spins."]}, "run_times": {"relaxation_and_ground_state": ["r²SCAN single point, 8 runs (8 atoms): from 4 s (336 k-points, light settings) to 18 s (336 k-points, spin-polarised, light settings) on 4 vCPUs (AMD EPYC), summing to 79 s.", "r²SCAN single point, 4 runs (16 atoms, spin-polarised, light settings): from 9 s (168 k-points) to 21 s (192 k-points) on 16 vCPUs (AMD EPYC), summing to 55 s.", "r²SCAN relaxation (8 atoms, 400 k-points, 6 steps): 9 s on 16 vCPUs (AMD EPYC).", "r²SCAN single point with band energies (8 atoms, 450 k-points, bands at 373 k-points): 16 s on 16 vCPUs (Intel Xeon).", "Together these used 27 vCPU-minutes."]}}